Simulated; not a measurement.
{"formula": "Cs5AgPoO2", "space_group": "P4/mmm", "property": "relaxed structure and formation energy", "method": {"name": "r²SCAN+rVV10", "program": "our DFT code", "known_error": "On compounds with a large volume per atom in our tests, it missed measured formation enthalpies by 0.06 eV per atom and volumes by 1.7% on average."}, "notes": ["A learned potential took the relaxation's first steps, and DFT finished it. No distortion of lower symmetry was looked for, except any that an order of spins or orbitals brings, so the crystal may be unstable against one.", "The values with spin–orbit coupling rest on a further run, with no atom moved. All the others leave it out. In our tests on six compounds, our DFT code and VASP differed by 0.01 eV per atom on average in the coupling's effect on the formation energy.", "The hull is built from a list of measured and predicted phases of these elements, in the same method. Most of those were relaxed by a learned potential and then loosely by DFT, which in a few left the potential's cell as it was.", "In our tests the cohesive energies of 22 transition metals missed by 0.4 eV per atom on average, and a compound carries its elements' errors in proportion.", "Without spin–orbit coupling, which lowers free atoms of Tl, Pb, Bi and Po, the cohesive energy is too high.", "The density takes Po's mass number as 209.", "A label such as Cs1 counts that element's sites, in the structure's order.", "The formation energy is relative to bcc Cs, fcc Ag, simple cubic Po and O₂ molecules.", "Our list of phases has no other structure of this formula, so none was compared.", "Nearly all the compounds of Po from which the hull is built are copies of like elements' compounds, so a missing competing phase is likelier than usual.", "Polonium has no stable isotope, so this crystal is radioactive.", "r²SCAN+rVV10 puts Cu's and Ag's filled d levels too high, so such a compound's gap is typically 0.6 to 1.1 eV too narrow, and can close."], "structure": {"cell": {"a": 5.939, "c": 9.857}, "sites": [["Cs", "1a", 0, 0, 0], ["Cs", "4i", 0, 0.5, 0.2696], ["Ag", "1b", 0, 0, 0.5], ["Po", "1c", 0.5, 0.5, 0], ["O", "2g", 0, 0, 0.2963]], "relaxed_in": "r²SCAN+rVV10", "before_relaxation": {"source": "a guess, made by putting other elements into another crystal's structure, with its cell estimated from like compounds, by learned potentials and a fit to DFT's volumes", "space_group": "P4/mmm", "cell": {"a": 5.989, "c": 9.887}, "sites": [["Cs", "1a", 0, 0, 0], ["Cs", "4i", 0, 0.5, 0.2702], ["Ag", "1b", 0, 0, 0.5], ["Po", "1c", 0.5, 0.5, 0], ["O", "2g", 0, 0, 0.2967]]}}, "values": {"formation_energy_eV_per_atom": -1.115, "energy_above_hull_meV_per_atom": 11, "cohesive_energy_eV_per_atom": 2.8, "band_gap_eV": 1.15, "gap_is_direct": false, "least_direct_gap_eV": 1.18, "density_g_per_cm3": 4.84, "volume_Å3_per_atom": 38.63, "magnetic_order": "none", "formation_energy_with_spin_orbit_eV_per_atom": -1.095, "band_gap_with_spin_orbit_eV": 1.13, "least_direct_gap_with_spin_orbit_eV": 1.16, "dimensions_of_bonding": 3, "is_polar": false, "nearest_neighbours_Å": {"Ag–O": 2.01, "Cs–O": 2.92, "Cs–Po": 3.99}, "neighbours": {"Cs1": "2 O at 2.92 Å (180° apart), 8 Cs at 3.99 Å and 4 Po at 4.20 Å", "Cs2": "2 O at 2.98 Å (170° apart), 2 Ag at 3.74 Å, 2 Cs at 3.99 Å and 2 Po at 3.99 Å", "Ag": "2 O at 2.01 Å (180° apart)", "Po": "12 Cs (8 at 3.99 and 4 at 4.20 Å) [cuboctahedron]", "O": "1 Ag at 2.01 Å and 5 Cs (1 at 2.92 and 4 at 2.98 Å) [OAgCs₅ octahedron, angles 85 to 95°]"}, "lowest_mixture_of_other_formulas": [{"formula": "Cs6Po2O", "space_group": "P-3m1", "share_of_atoms": 0.471, "formation_energy_eV_per_atom": -1.206, "structure_is_by_analogy": true}, {"formula": "Cs3AgO2", "space_group": "P2_1/c", "share_of_atoms": 0.431, "formation_energy_eV_per_atom": -1.097, "structure_is_by_analogy": true}, {"formula": "Cs4PoO4", "space_group": "P-1", "share_of_atoms": 0.059, "formation_energy_eV_per_atom": -1.444, "structure_is_by_analogy": true}, {"formula": "Ag", "share_of_atoms": 0.039}], "energy_above_that_mixture_meV_per_atom": 11}, "notes_on_the_results": {"notes": ["The relaxed crystal is itself among the listed phases, one built by analogy with a form of Cs₅AgO₂Te.", "No moments survive from a start with parallel spins.", "The band gap is indirect, from Z to Γ. The least direct gap lies at Γ."]}, "run_times": {"relaxation_and_ground_state": ["The learned potential PET-MAD, first guess at the structure, which DFT may not use (9 atoms): 11 s on 4 vCPUs (AMD EPYC).", "Our DFT code, r²SCAN+rVV10 single point, 2 runs (9 atoms): 12 s (16 k-points) and 27 s (36 k-points, spin-polarised) on 4 vCPUs (AMD EPYC).", "Our DFT code, r²SCAN+rVV10 relaxation (9 atoms, 36 k-points, 8 steps): 52 s on 4 vCPUs (AMD EPYC).", "Our DFT code, r²SCAN+rVV10 relaxation (9 atoms, 128 k-points, 2 steps): 16 s on 16 vCPUs (Intel Xeon).", "Our DFT code, r²SCAN+rVV10 single point with band energies, 2 runs (9 atoms, 36 k-points): 14 s (bands at 12 k-points) and 18 s (bands at 42 k-points) on 4 vCPUs (AMD EPYC).", "Our DFT code, r²SCAN+rVV10+SOC single point with band energies (9 atoms, 16 k-points, bands at 10 k-points): 19 s on 16 vCPUs (AMD EPYC).", "Together these used 18 vCPU-minutes."]}}